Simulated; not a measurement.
{"formula": "Y8As3PSe4", "space_group": "R-3m", "property": "electric field gradients and quadrupole couplings", "method": {"name": "r²SCAN", "program": "dft", "known_error": "In our tests on 74 crystals, 83 quadrupole couplings of various elements lay typically 10% from the measured ones, and within 25% four times in five, though small ones can be far off."}, "notes": ["The gradients are for atoms at rest. Vzz is the tensor's principal value of largest size. A coupling is the size of eQVzz/h, for the isotope's tabulated quadrupole moment Q (Stone, IAEA, INDC(NDS)-0833, 2021). A site's number counts its element's sites in the structure's order."], "caution": "Some of these results are doubtful; see the notes after them.", "structure": {"cell": {"a": 8.156, "c": 20.13}, "sites": [["Y", "6c", 0, 0, 0.2456], ["Y", "18h", 0.1639, 0.8361, 0.5778], ["As", "9d", 0.5, 0, 0.5], ["P", "3b", 0, 0, 0.5], ["Se", "3a", 0, 0, 0], ["Se", "9e", 0.5, 0, 0]], "relaxed_in": "r²SCAN", "starting_structure": "a calculated one from the Alexandria database"}, "values": {"sites": {"Y1": {"Vzz_1e21_V_per_m2": 0.48, "asymmetry": 0.0}, "Y2": {"Vzz_1e21_V_per_m2": 0.42, "asymmetry": 0.15}, "As": {"Vzz_1e21_V_per_m2": 0.99, "asymmetry": 0.42, "Vzz_axis": "along c", "isotope": "75As", "quadrupole_coupling_size_MHz": 7.42, "highest_NQR_line_MHz": 3.82}, "P": {"Vzz_1e21_V_per_m2": 0.52, "asymmetry": 0.0}, "Se1": {"Vzz_1e21_V_per_m2": -0.99, "asymmetry": 0.0}, "Se2": {"Vzz_1e21_V_per_m2": 0.83, "asymmetry": 0.51}}}, "ground_state": {"method": "r²SCAN", "program": "dft", "energy_above_hull_meV_per_atom": 2, "magnetic_order": "none"}, "notes_on_the_results": {"notes": ["By Löwdin's projections, As's p orbital along the axis of Vzz holds 1.37 electrons, and the two across it 1.35 each on average. These counts move charge from anions to cations, so they compare only between sites with like neighbours, and to about 0.03 electron. In our tests an imbalance of under 0.2 electron followed the gradient poorly.", "At Y1, Y2, P, Se1 and Se2, a coarser mesh of k-points may change the gradient by up to a quarter, or by 0.04 × 10²¹ V/m² where it is small."]}, "run_times": {"this_property": ["r²SCAN single point with electric field gradients, 2 runs (16 atoms): 11 s (6×6×6 k-mesh) and 16 s (8×8×8 k-mesh) on 16 vCPUs (AMD EPYC).", "r²SCAN single point (16 atoms, 8×8×8 k-mesh): 32 s on 16 vCPUs (Intel Xeon).", "Together these used 16 vCPU-minutes."]}}